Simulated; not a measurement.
{"formula": "C6H5K2NaO7", "space_group": "P-1", "property": "surface energy and band edges", "of": {"face": "(0 0 1)", "termination": "H, with O at 0.61 Å beneath it as cut"}, "method": {"name": "r²SCAN+rVV10 on a slab, with HSE06 for the band edges that are marked so", "program": "dft", "known_error": "In our tests on ten faces, ionisation energies were on average 0.4 eV off in HSE06 and 0.8 in r²SCAN, and up to 1.1 and 1.7 too low (MgO), and seven faces' affinities 0.3 and 0.4 eV off on average, and up to 0.9 and 1.2; the surface energy is untested."}, "notes": ["The cut breaks 4.9 K–O (2.62 Å) bonds per nm², for the two new faces together.", "The slab is bare and stoichiometric. A learned potential (PET-OMat) chose its cut and starting positions, from which r²SCAN+rVV10 relaxed it, with its middle held. A reconstruction may have been missed.", "The remaining notes are on the crystal's structure and ground state.", "The gap in r²SCAN+rVV10 is typically 20 to 30% too narrow, by our tests."], "structure": {"cell": {"a": 5.444, "b": 7.608, "c": 11.073, "alpha": 82.37, "beta": 88.73, "gamma": 83.83}, "sites": [["K", "2i", 0.2363, 0.4572, 0.1369], ["K", "2i", 0.2511, 0.635, 0.4129], ["Na", "2i", 0.2481, 0.1289, 0.4038], ["H", "2i", 0.0084, 0.8225, 0.8172], ["H", "2i", 0.0419, 0.1187, 0.8671], ["H", "2i", 0.2643, 0.0016, 0.9697], ["H", "2i", 0.2761, 0.7025, 0.8853], ["H", "2i", 0.3482, -0.0253, 0.192], ["C", "2i", 0.2041, 0.7845, 0.8023], ["C", "2i", 0.2392, 0.0775, 0.8785], ["C", "2i", 0.2374, 0.6733, 0.6962], ["C", "2i", 0.2709, 0.0563, 0.656], ["C", "2i", 0.3333, 0.9546, 0.7839], ["C", "2i", 0.3759, 0.2429, 0.8767], ["O", "2i", 0.0493, 0.0673, 0.6227], ["O", "2i", 0.0462, 0.6206, 0.6553], ["O", "2i", 0.2623, 0.3783, 0.9138], ["O", "2i", 0.3999, 0.7667, 0.1588], ["O", "2i", 0.4071, 0.0912, 0.2023], ["O", "2i", 0.4415, 0.1222, 0.5933], ["O", "2i", 0.452, 0.6426, 0.654]], "relaxed_in": "r²SCAN+rVV10", "starting_structure": "a measured one from the Crystallography Open Database", "slab": {"atoms": 84, "thickness_A": 21.9, "surface_cell": {"a": 5.44, "b": 7.61, "gamma": 83.8}}}, "values": {"surface_energy_J_per_m2": 0.21, "ionisation_energy_eV": 5.47, "electron_affinity_eV": 0.53, "ionisation_energy_hse06_eV": 6.25, "electron_affinity_hse06_eV": 0.01, "tensile_surface_stress_averaged_over_directions_N_per_m": 0.2, "outer_atoms_move_out_from_slab_middle_A": {"H": -0.01}}, "ground_state": {"method": "r²SCAN+rVV10", "program": "dft", "energy_above_hull_meV_per_atom": 104, "magnetic_order": "none"}, "run_times": {"this_property": ["The learned potential PET-OMat, first guess at the structure, which DFT may not use (42 atoms): 16 s on 4 vCPUs (Intel Xeon).", "The learned potential PET-OMat, screening and relaxations of candidate slabs, 3 runs (at most 128 atoms): from 4.2 min (1 face) to 18 min (12 faces) on 16 vCPUs, summing to 27 min.", "r²SCAN+rVV10 relaxation in a fixed cell, 5 runs (cell with vacuum): from 10 s (42 atoms, 9 k-points, 7 steps) to 56 s (126 atoms, 6 k-points, 8 steps) on 16 vCPUs, summing to 2.7 min.", "r²SCAN+rVV10 single point, 10 runs: from 8 s (42 atoms, 6 k-points, cell with vacuum) to 87 s (84 atoms, 8 k-points, cell with vacuum) on 16 vCPUs, summing to 4.3 min.", "r²SCAN+rVV10 single point with band energies, 4 runs: from 4 s (42 atoms, 18 k-points, bands at 1 k-point) to 78 s (126 atoms, 8 k-points, bands at 22 k-points, cell with vacuum) on 16 vCPUs, summing to 2.2 min.", "HSE06 single point with band energies (42 atoms, 18 k-points, bands at 4 k-points): 33 s on 16 vCPUs (AMD EPYC).", "HSE06 single point, 2 runs (6 k-points, cell with vacuum): 37 s (42 atoms) and 1.9 min (84 atoms) on 16 vCPUs (Intel Xeon).", "Together these used 10 vCPU-hours.", "These runs were for 3 cuts of its faces together."]}}